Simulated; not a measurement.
{"formula": "K2MnV2O7", "space_group": "P-42_1m", "property": "refractive index and optical absorption", "method": {"name": "r²SCAN+U by independent particles, moved to HSE06's gap, without excitons, local fields, phonons or spin–orbit coupling", "program": "dft", "known_error": "We have no test on magnets, and in our tests on 54 other crystals with direct gaps over 1.2 eV, it missed the refractive index measured below the gap by 3% on average."}, "notes": ["In a magnet one shift for all transitions is crude, and those within an ion's own shell, which colour many such crystals, are missing.", "The onsets share the error of HSE06's gap. In our tests on 44 magnetic insulators of 3d metals, HSE06 missed the measured gap, mostly an edge of absorption, by 0.7 eV on average, and was usually too wide.", "The remaining notes are on the crystal's structure and ground state.", "In our tests on oxides of divalent Mn or Ni, the gap in r²SCAN with a U was mostly too narrow, by up to 1.8 eV.", "r²SCAN+U can choose the wrong magnetic order, or give one to a crystal that really has none."], "structure": {"cell": {"a": 8.607, "c": 5.527}, "sites": [["K", "4e", 0.1612, 0.6612, 0.4904], ["Mn", "2a", 0, 0, 0], ["V", "4e", 0.3597, 0.8597, 0.0566], ["O", "2c", 0, 0.5, 0.8401], ["O", "4e", 0.3549, 0.8549, 0.7582], ["O", "8f", 0.0877, 0.1852, 0.8215]], "relaxed_in": "r²SCAN+U (U = 1.7 eV on Mn and 1 eV on V)", "starting_structure": "a calculated one from the Materials Project"}, "values": {"refractive_index_at_long_wavelengths": 1.82, "electronic_permittivity": 3.31, "refractive_index_at_589_nm": 1.87, "refractive_index_at_589_nm_by_polarisation": {"across c": 1.88, "along c": 1.85}, "birefringence_at_long_wavelengths": 0.008, "birefringence_at_589_nm": 0.028, "abbe_number": 20, "onset_of_direct_absorption_at_1_per_μm_eV": 3.48, "onset_above_band_gap_eV": 0.01, "onset_of_direct_absorption_at_10_per_μm_eV": 4.23, "direct_absorption_at_589_nm_per_μm": 0, "efficiency_of_an_ideal_solar_cell_0.5_μm_thick_by_direct_absorption_percent": 1.3}, "ground_state": {"method": "r²SCAN+U", "program": "dft", "energy_above_hull_meV_per_atom": 0, "magnetic_order": "antiferromagnetic"}, "notes_on_the_results": {"notes": ["Every transition is moved up by 1.02 eV, which makes the least direct gap 3.48 eV, as in HSE06. That is also its band gap, to within 0.02 eV.", "The transition across r²SCAN+U's least direct gap, at R, is weak: its Kane energy 2|p|²/m is 0.12 eV, as a mean over polarisations (0.18 across c and 0.00 along c). The first transition at that point whose mean Kane energy is 1 eV or more lies 2.60 eV higher.", "Some polarisation reaches 1 per μm at 3.48 eV, and at 4.18 eV all of them do, a spread of 0.70 eV. By axis, it is first reached at 3.48 eV across c and 4.18 eV along c. In between, the strongest absorption falls back to 0.07 per μm, at 3.93 eV.", "Up to 10 eV, the mean ε₂, smoothed, has 5 peaks, of which the lowest in energy and the most prominent are 0.67 at 3.6 eV, 4.6 at 6.2 eV, 4.1 at 8.6 eV and 4.1 at 9.9 eV."]}, "run_times": {"this_property": ["HSE06 single point (24 atoms, 16 k-points, spin-polarised): 38 s on 16 vCPUs (AMD EPYC).", "r²SCAN+U single point with independent-particle optics, 2 runs (24 atoms, 90 k-points, spin-polarised): 50 s (1 k-point for the optics, 67 empty bands) and 10 min (113 empty bands) on 16 vCPUs (AMD EPYC).", "Together these used 3.2 vCPU-hours."]}}